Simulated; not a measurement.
{"formula": "Ti7TaN8", "space_group": "Fm-3m", "property": "surface energy and work function", "of": {"face": "(1 1 0)", "terminations": ["Ti3TaN4, with Ti4N4 at 1.50 Å beneath it as cut", "Ti4N4, with Ti3TaN4 at 1.51 Å beneath it as cut"]}, "method": {"name": "r²SCAN on a slab", "program": "dft", "known_error": "In our r²SCAN tests, work functions were 0.2 eV too low on average and up to 0.7 (37 faces of 16 crystals), and five elements' mean surface energies within 21% of measurement; compounds' are untested."}, "notes": ["The surface stress is rough: in our test on one face of a metal, it went from 0.8 to 1.9 N/m with the mesh and the thickness.", "The slab's two sides differ, so its energy and stress are their means, and any pair of numbers is in the order of the terminations.", "The slab is bare and stoichiometric. A learned potential (PET-OMat) chose its cut and starting positions, from which r²SCAN relaxed it, with its middle held. A reconstruction may have been missed, and no other thickness was tried.", "The values leave out spin–orbit coupling."], "values": {"mean_surface_energy_J_per_m2": 2.91, "work_function_eV": [3.27, 3.06], "mean_tensile_surface_stress_averaged_over_directions_N_per_m": 1.2, "outer_atoms_move_out_from_slab_middle_A": [{"Ti": -0.18, "Ta": -0.16, "N": -0.03}, {"N": -0.04, "Ti": -0.19}]}, "structure": {"cell": {"a": 8.513}, "sites": [["Ti", "4a", 0, 0, 0], ["Ti", "24d", 0, 0.25, 0.25], ["Ta", "4b", 0.5, 0.5, 0.5], ["N", "8c", 0.25, 0.25, 0.25], ["N", "24e", 0.2483, 0, 0]], "relaxed_in": "r²SCAN", "starting_structure": "an ordered model of a disordered alloy, made by putting other elements into a structure from the Materials Project or the Crystallography Open Database and relaxing it with the learned potential PET-OMat", "slab": {"atoms": 64, "thickness_A": 12.0, "surface_cell": {"a": 6.02, "b": 8.51, "gamma": 90.0}}}, "ground_state": {"method": "r²SCAN", "program": "dft", "energy_above_hull_meV_per_atom": 30, "magnetic_order": "none"}, "notes_on_the_results": {"notes": ["The cut breaks 35.1 Ti–Ti (3.01 Å), 27.3 Ti–N (2.11 to 2.13 Å), 11.7 Ti–Ta (3.01 Å) and 3.9 Ta–N (2.14 Å) bonds per nm², for the two new faces together."]}, "run_times": {"this_property": ["The learned potential PET-OMat, first guess at the structure, which DFT may not use (16 atoms): 14 s on 4 vCPUs (AMD EPYC).", "The learned potential PET-OMat, screening and relaxations of candidate slabs, 4 runs: from 28 s (at most 112 atoms, 1 face) to 66 s (at most 112 atoms, 7 faces) on 16 vCPUs (AMD EPYC), summing to 3.3 min.", "r²SCAN relaxation in a fixed cell, 3 runs (cell with vacuum): from 28 s (48 atoms, 36 k-points, 6 steps) to 86 s (48 atoms, 36 k-points, 5 steps) on 16 vCPUs (AMD EPYC), summing to 2.7 min.", "r²SCAN single point, 3 runs (cell with vacuum): from 23 s to 73 s (both of those: 48 atoms, 81 k-points) on 16 vCPUs, summing to 2.5 min.", "r²SCAN single point, 3 runs (16 atoms): from 64 s (1,134 k-points) to 3.6 min (1,386 k-points) on 4 vCPUs, summing to 5.8 min.", "Together these used 2.7 vCPU-hours.", "These runs were for 3 cuts of its faces together."]}}